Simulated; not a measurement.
{"formula": "PbLaFe2O6", "space_group": "Imm2", "property": "orbital make-up of the electronic states", "method": {"name": "r²SCAN+U (U = 2.5 eV on Fe), with Löwdin's projections of the states", "program": "our DFT code", "known_error": "In our tests on eleven compounds of Cr to Ni, VASP's U, which acts on other orbitals than our DFT code's, gave the d states 1 to 9 points more of the valence edge, in one made the lowest empty state another band's, and moved the d states' centre up by up to 0.4 eV and the anion's p down by up to 0.6 in the five where those were compared, while another choice of orbitals often changes a share by 10 to 60% of itself."}, "notes": ["Our DFT code projects the states on free atoms' orbitals, made orthogonal by Löwdin's method, and our own script averages over energy, so counts and shares are approximate.", "A shell's centre is the mean energy of the middle 80% of its filled states, over all its element's atoms, and its marks are the means around their 10% and 90% points. Its count includes its share of the bonds, so a formally empty shell has one too.", "What a shell has below the lowest energy that is counted, as in the 2s bands of N, O and F, is left out, so its count can be short.", "Energies are from the Fermi level, and states are counted down to −12 eV, or −17 for Pb 6s. A shell may have gaps between its marks, so its centre is a mean and needn't be a level. Weight in a distant band can pull a mark far out, and the centre too.", "The U lowers the filled states of the shell that it acts on and raises the empty ones, so these figures depend on its size.", "Densities of states are of both spins, and are converged to about 5%, except beside narrow peaks and in dips. Those at the Fermi level are averaged over about 0.1 eV, so beside a steep edge they take in its tail.", "The rest of the states lies in shells that aren't named, such as most elements' outer s, or in no orbital, as between the atoms. Most metals' empty p shells aren't projected on, so their neighbours' counts and shares take in part of that weight.", "The d shell of La is wide enough to take in part of the neighbours' states, so its weight in the filled states and at the Fermi level can be too high.", "The f shell of La is empty in the free atom, so its count is mixed in from other states, and its weight in the filled states and at the Fermi level depends much on the projection.", "These states are calculated without spin–orbit coupling, which would split Pb 6p.", "The remaining notes are on the crystal's structure and ground state.", "r²SCAN+U can choose the wrong magnetic order, or give one to a crystal that really has none."], "caution": "The crystal's structure or ground state is in some doubt; see the notes after the results.", "structure": {"cell": {"a": 5.519, "b": 7.779, "c": 5.566}, "sites": [["Pb", "2a", 0, 0, 0], ["La", "2b", 0, 0.5, 0.0095], ["Fe", "4d", 0, 0.2501, 0.5047], ["O", "2a", 0, 0, 0.4587], ["O", "2b", 0, 0.5, 0.5694], ["O", "8e", 0.2452, 0.2802, 0.25]], "relaxed_in": "r²SCAN+U (U = 2.5 eV on Fe)", "starting_structure": "a calculated one from the Alexandria database"}, "values": {"filled_shells": {"Pb 6s": {"electrons_per_atom": 1.9, "centre_eV": -5.65, "lower_mark_eV": -8.3, "upper_mark_eV": -0.7}, "Pb 6p": {"electrons_per_atom": 0.9, "centre_eV": -3.68, "lower_mark_eV": -5.7, "upper_mark_eV": -1.9}, "La 5d": {"electrons_per_atom": 1.1, "centre_eV": -3.61, "lower_mark_eV": -6.6, "upper_mark_eV": -1.9}, "La 4f": {"electrons_per_atom": 0.2, "centre_eV": -2.65, "lower_mark_eV": -5.4, "upper_mark_eV": -1.4}, "Fe 3d": {"electrons_per_atom": 5.6, "centre_eV": -6.42, "lower_mark_eV": -7.9, "upper_mark_eV": -2.7}, "O 2p": {"electrons_per_atom": 5.0, "centre_eV": -3.08, "lower_mark_eV": -6.1, "upper_mark_eV": -1.2}}, "states_at_the_fermi_level_per_eV_per_atom": 0.11, "mean_states_per_eV_per_atom_in_ranges_from_the_fermi_level": {"−1.5 to 0 eV": 0.35, "−0.3 to 0 eV": 0.11, "0 to 0.3 eV": 0.12, "0 to 1.5 eV": 0.14}, "shares_at_the_fermi_level_percent": {"O 2p": 73, "Fe 3d": 22, "the rest": 3}, "states_at_the_fermi_level_per_eV_per_atom_of_its_element": {"Pb 6s": 0.005, "Pb 6p": 0.001, "La 5d": 0.005, "La 4f": 0.004, "Fe 3d": 0.12, "O 2p": 0.13}}, "ground_state": {"method": "r²SCAN+U", "program": "our DFT code", "energy_above_hull_meV_per_atom": 83, "magnetic_order": "ferromagnetic", "kind_of_order_is_decided_in_this_method": false}, "notes_on_the_results": {"notes": ["Within 1.5 eV of the Fermi level the density of states, per eV and atom and averaged over about 0.1 eV, is highest (0.74) at the lower end of that range. Within 1.5 eV of the Fermi level it is lowest (0.063) at +0.95 eV.", "The remaining notes are on the crystal's structure and ground state.", "The crystal's relaxation moved far from the starting structure.", "The crystal's relaxation began in space group Pmn2_1 with 20 atoms in the primitive cell, and ended within 0.03 Å of the higher symmetry of space group Imm2.", "The magnetic order is undecided, since the lowest states are too close to rank with confidence.", "The electrons with a U may settle in several states, and this is the lowest that a search found in this cell.", "The crystal comes out as a metal with its U, which suits insulators: a U favours moments, and an order of charges or orbitals that would open a gap can be missed."]}, "run_times": {"this_property": ["Our DFT code, r²SCAN+U single point with density of states (20 atoms, 245 k-points, 1,296-point k-mesh for the density of states, spin-polarised): 7.3 min on 16 vCPUs (Intel Xeon)."]}}